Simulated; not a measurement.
{"material": "amorphous SiO₂/largely crystalline HfO₂ with an oxide layer of 50% Ge and 50% Nb", "family": "dipole layers between amorphous silica and largely crystalline hafnia", "design": {"dopant": "Nb", "codopant": "Ge", "share": 50}, "added_cations_1e14_per_cm2": {"Ge": 3.63, "Nb": 3.63}, "method": "Learned potentials made this structure. NEP89 quenched the two films, and PET-MAD relaxed them, and then, with every mass set to 25 u, melted the middle of the stack at 5000 K, held it at 3200 K for 4.5 ps, cooled it to 1400 K in 9 ps and then to 100 K, and relaxed it. r²SCAN at 500 eV (PAW, Γ point, dipole correction) then relaxed it for up to 12 steps, towards 0.12 eV/Å. Atoms tagged 0 stayed where the potentials put them, and those tagged 2 moved as one body. The undoped stacks' and crystalline oxides' values were calculated beforehand in the DFT code, with the same PAW files. A threshold shift is the vacuum step of a blank, which is the same stack with a layer of HfO₂, less this stack's.", "check_against_measurements": "This method missed its check: for six elements, differences between mean shifts were 0.32 V off, where 0.25 was allowed and predicting no change gives 0.44. That supports a large change's direction, and not its size. The other quantities are unchecked. No measured shift was compared for Ge. No measured shift was compared for Nb.", "limits": "There is no silicon channel, gate metal or fixed charge, and the layer was put at the interface by hand. The potentials have no explicit long-range electrostatics. PET-MAD's energies favour large dipoles more than r²SCAN's do, so it probably exaggerates differences between layers. The slab's free faces can set its gap. The melt's height is fixed by an assumed volume for each oxide, which the added thickness mostly repeats.", "note": "This is one small glass. Its step scatters from glass to glass by 0.6 to 1.2 V, depending on the layer, so only the mean of many is a prediction. A state's shares are as the DFT code divides it among the atoms, and another division would give other shares.", "zero_of_the_shifts": "The blank only adds HfO₂ to HfO₂, which should shift nothing, yet its vacuum step lies 0.26 ± 0.05 V from that of the stack with no layer, for an unknown cause. So the zero of these shifts is unsure by about that much, and those from the blank were mostly more negative than the measured ones. This layer's mean shift is negative from the blank and positive from the stack with no layer, so the calculation doesn't show which way it moves a threshold.", "threshold_shift_of_all_cells_V": {"mean": -0.135, "standard_error": 0.064, "cells": 125, "mean_from_the_stack_with_no_layer": 0.124}, "r2SCAN": {"vacuum_step_hafnia_less_silica_eV": -1.156, "slab_gap_eV": 3.557, "highest_filled_state_shares": {"O": 0.96, "Si": 0.0, "Hf": 0.04, "Ge": 0.0, "Nb": 0.0}, "lowest_empty_state_shares": {"O": 0.31, "Si": 0.01, "Hf": 0.01, "Ge": 0.01, "Nb": 0.65}, "threshold_shift_V": -0.139, "largest_force_left_eV_per_angstrom": 0.114, "dopants": {"Ge": {"effective_coordination_number": 3.97, "oxygen_bond_angstrom": 1.746, "share_of_its_oxygens_on_Si": 0.25, "share_of_its_oxygens_on_Hf": 0.56}, "Nb": {"effective_coordination_number": 4.45, "oxygen_bond_angstrom": 1.891, "share_of_its_oxygens_on_Si": 0.31, "share_of_its_oxygens_on_Hf": 0.38}}, "Si_O_Si_bridges": 43, "oxygens_on_one_Si": 10, "O_O_bonds": 0}, "structure_from_the_learned_potentials": {"cell_angstrom": [10.5, 10.5, 29.0], "elements": "O O Si O O O O Si O O O Si O O O Si O Si Si O O O O O O O Si O Si Si O O O Si O O Si O Si O Si O O O O Si O O Si O Si O O O O Si O O Si O O Si Si O O Si Si O Si Si O O O O Hf O O O O O O O O O Hf Hf O Hf Hf O O Hf O Hf O O O Hf O Hf Hf O O O O O O Hf Hf O O O Hf Hf O O Hf O Hf O O Hf O O O Hf O O O O Hf Hf O Hf O O O Hf O O O O Hf Hf Ge O O O O Nb Ge O O O Nb O O Nb Ge O O O O O O O Nb Ge O O", "tags": "10001001100001100100101100100110101011111001100111110011100001001111001122121112221222121112211211212121222122111212121122221221111222112111212111111111111111111111111111", "positions_angstrom": [[6.177, 8.336, 9.765], [10.329, 9.98, 5.337], [3.38, 1.358, 6.04], [6.757, 5.049, 8.234], [0.907, 9.439, 9.718], [6.169, 8.656, 5.536], [4.841, 9.188, 7.719], [1.99, 8.683, 10.613], [6.553, 6.715, 12.519], [3.032, 5.545, 5.111], [8.821, 7.913, 5.412], [7.364, 7.682, 6.08], [7.902, 3.769, 6.265], [8.239, 7.061, 10.333], [2.055, 2.744, 9.409], [0.332, 0.782, 6.155], [10.494, 8.426, 7.445], [3.617, 2.438, 9.066], [10.331, 9.633, 8.534], [9.469, 2.91, 8.261], [7.381, 3.357, 9.936], [4.723, 3.605, 8.861], [5.555, 5.039, 10.849], [4.664, 10.225, 10.258], [10.488, 4.592, 6.556], [1.016, 7.548, 5.146], [1.156, 3.873, 10.142], [3.54, 8.05, 5.774], [9.413, 3.357, 6.7], [5.274, 5.735, 12.316], [3.483, 5.542, 16.28], [0.295, 0.471, 7.758], [10.156, 3.469, 10.614], [10.304, 8.426, 5.815], [4.014, 6.791, 12.352], [1.853, 0.997, 5.719], [8.938, 9.165, 13.819], [6.493, 0.915, 11.702], [4.934, 0.849, 11.362], [8.806, 1.366, 10.608], [8.736, 4.053, 13.295], [9.912, 2.078, 5.833], [6.963, 6.157, 5.776], [3.357, 3.21, 16.957], [0.899, 5.008, 9.045], [3.625, 4.202, 5.878], [1.872, 6.428, 7.277], [1.371, 3.106, 18.265], [7.715, 8.167, 9.238], [3.307, 8.24, 9.73], [6.077, 4.263, 9.507], [1.401, 7.397, 11.424], [3.558, 1.579, 7.647], [3.666, 2.724, 5.188], [4.202, 2.03, 10.548], [4.738, 8.946, 9.322], [5.081, 2.158, 15.359], [4.324, 0.111, 5.573], [2.386, 6.914, 5.793], [5.187, 4.408, 6.245], [7.48, 7.823, 7.679], [8.073, 6.79, 11.947], [4.714, 9.126, 6.117], [2.556, 3.998, 7.101], [7.788, 8.9, 14.922], [8.911, 2.787, 9.803], [8.031, 1.233, 12.055], [1.979, 4.487, 11.394], [6.7, 4.818, 6.622], [1.29, 4.928, 7.513], [8.663, 5.31, 12.292], [8.817, 9.405, 9.169], [6.492, 5.727, 23.824], [1.242, 8.481, 22.064], [2.792, 4.841, 18.143], [1.234, 5.753, 21.872], [0.156, 0.499, 16.724], [8.216, 3.943, 17.766], [8.545, 6.347, 18.391], [4.746, 8.483, 22.052], [4.745, 0.508, 21.867], [6.492, 0.477, 23.82], [4.897, 4.715, 13.544], [2.99, 5.728, 23.818], [9.995, 9.601, 22.361], [8.24, 1.764, 23.457], [3.172, 6.644, 19.364], [8.241, 7.013, 23.454], [1.466, 2.191, 20.022], [2.909, 3.931, 20.189], [9.831, 4.237, 20.109], [4.742, 1.766, 23.45], [4.741, 3.232, 22.061], [4.756, 3.03, 19.745], [4.846, 4.697, 18.604], [9.992, 8.166, 23.889], [2.289, 9.577, 11.973], [8.33, 2.805, 19.593], [6.49, 8.168, 23.876], [4.822, 7.878, 19.914], [4.742, 7.018, 23.445], [1.581, 8.706, 17.818], [6.49, 2.918, 23.885], [6.613, 3.652, 20.263], [1.238, 3.229, 22.061], [9.989, 5.724, 23.824], [8.248, 8.478, 22.064], [9.778, 0.194, 18.556], [9.987, 4.348, 22.354], [9.989, 2.916, 23.882], [6.406, 6.713, 19.542], [6.128, 10.117, 16.512], [8.18, 8.036, 19.786], [2.988, 4.349, 22.354], [6.539, 9.116, 20.312], [2.995, 8.168, 23.875], [1.336, 9.546, 15.831], [9.995, 0.476, 23.833], [1.674, 2.153, 16.357], [10.488, 3.212, 16.064], [2.989, 2.917, 23.881], [2.995, 9.6, 22.35], [8.248, 0.502, 21.876], [4.743, 5.753, 21.868], [9.7, 9.44, 20.144], [1.24, 1.764, 23.453], [2.996, 0.476, 23.818], [4.62, 8.976, 18.364], [2.541, 3.214, 14.63], [3.416, 1.456, 19.759], [6.644, 5.557, 17.862], [6.492, 4.349, 22.355], [8.238, 3.225, 22.061], [1.239, 7.015, 23.453], [5.522, 1.936, 18.242], [2.472, 8.307, 14.577], [8.239, 5.752, 21.872], [1.516, 7.74, 19.552], [8.381, 9.027, 17.916], [9.947, 1.737, 20.031], [1.237, 0.506, 21.872], [2.929, 9.072, 20.29], [6.498, 9.601, 22.35], [3.178, 10.323, 18.565], [8.794, 3.389, 16.131], [1.766, 1.992, 12.233], [1.753, 0.589, 14.5], [1.271, 0.428, 19.087], [10.343, 9.056, 14.589], [2.346, 7.208, 13.1], [9.965, 5.65, 19.117], [8.682, 0.082, 13.0], [8.015, 2.706, 12.774], [6.006, 4.441, 16.247], [1.58, 3.698, 13.094], [4.217, 0.69, 12.811], [6.527, 7.18, 16.747], [4.398, 4.155, 15.423], [7.23, 8.746, 16.556], [1.716, 5.645, 13.754], [8.094, 1.294, 18.366], [7.881, 1.948, 15.779], [2.792, 0.412, 16.728], [10.302, 3.616, 13.404], [8.853, 7.974, 12.707], [8.33, 4.478, 14.81], [6.234, 1.464, 16.582], [2.479, 0.558, 12.933], [10.134, 7.066, 20.163], [0.976, 5.906, 18.287]]}, "structure_after_r2SCAN": {"cell_angstrom": [10.5, 10.5, 29.0], "elements": "O O Si O O O O Si O O O Si O O O Si O Si Si O O O O O O O Si O Si Si O O O Si O O Si O Si O Si O O O O Si O O Si O Si O O O O Si O O Si O O Si Si O O Si Si O Si Si O O O O Hf O O O O O O O O O Hf Hf O Hf Hf O O Hf O Hf O O O Hf O Hf Hf O O O O O O Hf Hf O O O Hf Hf O O Hf O Hf O O Hf O O O Hf O O O O Hf Hf O Hf O O O Hf O O O O Hf Hf Ge O O O O Nb Ge O O O Nb O O Nb Ge O O O O O O O Nb Ge O O", "tags": "10001001100001100100101100100110101011111001100111110011100001001111001122121112221222121112211211212121222122111212121122221221111222112111212111111111111111111111111111", "positions_angstrom": [[6.208, 8.272, 9.767], [10.329, 9.98, 5.337], [3.38, 1.358, 6.04], [6.757, 5.049, 8.234], [0.926, 9.39, 9.694], [6.169, 8.656, 5.536], [4.841, 9.188, 7.719], [2.032, 8.633, 10.564], [6.718, 6.696, 12.46], [3.032, 5.545, 5.111], [8.821, 7.913, 5.412], [7.364, 7.682, 6.08], [7.902, 3.769, 6.265], [8.306, 6.969, 10.217], [2.088, 2.699, 9.416], [0.332, 0.782, 6.155], [10.494, 8.426, 7.445], [3.649, 2.414, 9.07], [10.331, 9.633, 8.534], [9.469, 2.91, 8.261], [7.385, 3.273, 9.895], [4.723, 3.605, 8.861], [5.662, 5.039, 10.796], [4.742, 10.199, 10.211], [10.488, 4.592, 6.556], [1.016, 7.548, 5.146], [1.183, 3.83, 10.134], [3.54, 8.05, 5.774], [9.413, 3.357, 6.7], [5.449, 5.707, 12.263], [3.834, 5.369, 16.086], [0.295, 0.471, 7.758], [10.181, 3.43, 10.589], [10.304, 8.426, 5.815], [4.148, 6.699, 12.299], [1.853, 0.997, 5.719], [9.186, 9.052, 13.638], [6.611, 0.832, 11.659], [5.05, 0.804, 11.317], [8.887, 1.298, 10.52], [8.915, 3.974, 13.159], [9.912, 2.078, 5.833], [6.963, 6.157, 5.776], [3.71, 3.026, 16.817], [0.926, 4.979, 9.051], [3.625, 4.202, 5.878], [1.872, 6.428, 7.277], [1.665, 3.011, 18.041], [7.744, 8.135, 9.225], [3.355, 8.199, 9.691], [6.109, 4.221, 9.478], [1.502, 7.328, 11.381], [3.558, 1.579, 7.647], [3.666, 2.724, 5.188], [4.299, 1.993, 10.523], [4.783, 8.903, 9.309], [5.434, 1.97, 15.181], [4.324, 0.111, 5.573], [2.386, 6.914, 5.793], [5.187, 4.408, 6.245], [7.48, 7.823, 7.679], [8.218, 6.716, 11.833], [4.714, 9.126, 6.117], [2.556, 3.998, 7.101], [8.082, 8.688, 14.749], [8.934, 2.751, 9.784], [8.157, 1.146, 11.984], [2.045, 4.456, 11.36], [6.7, 4.818, 6.622], [1.29, 4.928, 7.513], [8.777, 5.226, 12.161], [8.823, 9.391, 9.173], [6.857, 5.56, 23.557], [1.606, 8.314, 21.796], [3.121, 4.727, 17.927], [1.598, 5.586, 21.605], [0.431, 0.387, 16.533], [8.618, 3.773, 17.557], [8.894, 6.179, 18.151], [5.11, 8.316, 21.785], [5.109, 0.341, 21.6], [6.857, 0.31, 23.552], [5.167, 4.617, 13.437], [3.354, 5.561, 23.551], [10.359, 9.434, 22.094], [8.605, 1.597, 23.189], [3.489, 6.521, 19.136], [8.605, 6.846, 23.187], [1.811, 2.061, 19.768], [3.255, 3.784, 19.941], [10.194, 4.069, 19.863], [5.106, 1.599, 23.183], [5.105, 3.064, 21.794], [5.108, 2.896, 19.483], [5.182, 4.584, 18.4], [10.356, 7.999, 23.621], [2.371, 9.546, 11.88], [8.683, 2.636, 19.372], [6.854, 8.001, 23.608], [5.164, 7.724, 19.652], [5.106, 6.851, 23.178], [1.831, 8.563, 17.61], [6.854, 2.751, 23.618], [6.972, 3.525, 19.991], [1.602, 3.062, 21.794], [10.354, 5.557, 23.557], [8.612, 8.311, 21.796], [10.115, 0.036, 18.355], [10.352, 4.181, 22.087], [10.353, 2.749, 23.614], [6.762, 6.564, 19.315], [6.488, 9.986, 16.316], [8.528, 7.842, 19.562], [3.353, 4.182, 22.087], [6.903, 8.959, 20.052], [3.36, 8.0, 23.608], [1.583, 9.421, 15.667], [10.36, 0.308, 23.566], [2.014, 2.0, 16.168], [10.877, 3.12, 15.788], [3.354, 2.75, 23.614], [3.359, 9.433, 22.083], [8.612, 0.335, 21.609], [5.108, 5.586, 21.601], [10.116, 9.233, 19.9], [1.605, 1.597, 23.186], [3.361, 0.309, 23.55], [4.958, 8.822, 18.106], [2.887, 3.056, 14.46], [3.761, 1.326, 19.515], [6.998, 5.371, 17.652], [6.856, 4.182, 22.088], [8.603, 3.057, 21.794], [1.603, 6.848, 23.185], [5.889, 1.778, 18.026], [2.751, 8.227, 14.448], [8.604, 5.585, 21.605], [1.817, 7.61, 19.348], [8.716, 8.85, 17.703], [10.297, 1.567, 19.8], [1.602, 0.339, 21.605], [3.276, 8.939, 20.029], [6.863, 9.434, 22.083], [3.532, 10.193, 18.332], [9.178, 3.251, 15.919], [1.884, 1.956, 12.127], [1.889, 0.534, 14.375], [1.627, 0.315, 18.818], [10.621, 8.932, 14.35], [2.482, 7.099, 13.031], [10.314, 5.48, 18.865], [8.848, -0.013, 12.884], [8.157, 2.628, 12.683], [6.36, 4.194, 16.095], [1.769, 3.638, 13.059], [4.331, 0.626, 12.753], [6.827, 7.003, 16.563], [4.738, 3.945, 15.268], [7.528, 8.571, 16.38], [1.891, 5.551, 13.771], [8.421, 1.134, 18.142], [8.287, 1.802, 15.552], [3.093, 0.226, 16.49], [10.474, 3.537, 13.23], [9.076, 7.894, 12.5], [8.614, 4.405, 14.696], [6.641, 1.325, 16.382], [2.595, 0.522, 12.807], [10.464, 6.859, 19.959], [1.315, 5.788, 18.047]]}, "run_times": ["melt and quench of 2 cells with the learned potential PET-MAD, 64 runs (170 atoms): 2,487 to 5,472 s each on 4 vCPUs (AMD EPYC, Intel Xeon).", "r²SCAN relaxation, 128 runs (170 atoms): 121 to 1,749 s each on 16 vCPUs (AMD EPYC, Intel Xeon).", "HSE06 single point, 4 runs (170 atoms): 461 to 986 s each on 16 vCPUs (AMD EPYC, Intel Xeon)."]}